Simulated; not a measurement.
{"formula": "ScIn(BO3)2", "space_group": "R-3", "property": "Seebeck coefficient against doping and temperature", "of": {"carriers": "holes"}, "method": {"name": "Boltzmann equation at a constant relaxation time, on r²SCAN's bands with spin–orbit coupling", "program": "The DFT code and BoltzTraP2 26.3.1", "known_error": "In our only tests with gaps over 1 eV in r²SCAN, on three oxides and TiCoSb, whose gaps reach 2.2 eV, it fell short of all 14 measured coefficients, typically by a third."}, "notes": ["BoltzTraP2 interpolated the bands from 271 k-points that symmetry leaves distinct, and misses further points near the edges by about 1 meV.", "Each mass is that of one parabolic band with as many holes and the same conductivity or Seebeck coefficient.", "The values without an axis are for grains of all orientations side by side.", "While one sign of carrier conducts, the coefficient depends on how the relaxation time changes with energy, and not on its length. The second set of values has scattering in proportion to the density of states, which in doped crystals missed measurements by more, nearly always falling short, and sometimes had the wrong sign.", "Doping only moves the Fermi level in the static crystal's bands, which is crude at 10²¹ per cm³. Phonon drag and polarons are left out, and whether the crystal can be so doped or so heated isn't calculated.", "The remaining notes are on the crystal's structure and ground state.", "The gap in r²SCAN is typically 20 to 30% too narrow, by our tests."], "caution": "Some of these results are doubtful; see the notes after them.", "structure": {"cell": {"a": 4.804, "c": 15.387}, "sites": [["Sc", "3a", 0, 0, 0], ["In", "3b", 0, 0, 0.5], ["B", "6c", 0, 0, 0.2503], ["O", "18f", 0.0084, 0.2907, 0.7493]], "relaxed_in": "r²SCAN", "starting_structure": "a calculated one, made by putting other elements into a structure from the Materials Project or the Crystallography Open Database and relaxing it with the learned potential PET-OMat"}, "values": {"net_doping_per_cm3": [1e+18, 1e+19, 1e+20, 1e+21], "seebeck_coefficient_microvolt_per_K": {"300 K": [681, 483, 288, 119], "600 K": [772, 574, 376, 188], "900 K": [819, 620, 422, 228]}, "seebeck_coefficient_with_scattering_by_density_of_states_microvolt_per_K": {"300 K": [621, 423, 231, 70], "600 K": [712, 514, 317, 133], "900 K": [764, 566, 368, 177]}, "seebeck_coefficient_by_axis_microvolt_per_K": {"a": {"300 K": [682, 484, 289, 121], "600 K": [774, 576, 378, 190], "900 K": [820, 622, 424, 230]}, "c": {"300 K": [677, 479, 284, 113], "600 K": [764, 566, 368, 179], "900 K": [811, 613, 415, 221]}}, "conductivity_over_relaxation_time_1e18_per_ohm_m_s": {"300 K": [0.016, 0.16, 1.6, 15], "600 K": [0.014, 0.14, 1.4, 13], "900 K": [0.012, 0.12, 1.1, 11]}, "conductivity_over_relaxation_time_by_axis_1e18_per_ohm_m_s": {"a": {"300 K": [0.02, 0.2, 2.0, 18], "600 K": [0.017, 0.17, 1.7, 16], "900 K": [0.014, 0.14, 1.4, 13]}, "c": {"300 K": [0.0095, 0.095, 0.94, 8.4], "600 K": [0.0077, 0.077, 0.76, 7.0], "900 K": [0.0062, 0.062, 0.61, 5.7]}}, "fermi_level_below_the_valence_band_top_eV": {"300 K": [-0.14, -0.08, -0.02, 0.07], "600 K": [-0.34, -0.22, -0.1, 0.04], "900 K": [-0.57, -0.39, -0.21, -0.01]}, "conductivity_mass_in_electron_masses": {"300 K": [1.7, 1.7, 1.7, 1.9], "600 K": [2.0, 2.0, 2.0, 2.2], "900 K": [2.4, 2.4, 2.5, 2.6]}, "seebeck_mass_in_electron_masses": {"300 K": [4.3, 4.3, 4.3, 4.5], "600 K": [4.3, 4.3, 4.3, 4.3], "900 K": [4.1, 4.1, 4.1, 4.1]}, "highest_power_factor_over_relaxation_time_1e10_W_per_m_K2_s": {"300 K": 21, "600 K": 45, "900 K": 57}, "doping_at_that_power_factor_per_cm3": {"300 K": 8e+20, "600 K": 1e+21, "900 K": 1e+21}, "seebeck_coefficient_at_that_power_factor_microvolt_per_K": {"300 K": 136, "600 K": 188, "900 K": 228}, "gap_of_these_bands_eV": 4.84}, "ground_state": {"method": "r²SCAN", "program": "dft", "energy_above_hull_meV_per_atom": 0, "magnetic_order": "none"}, "notes_on_the_results": {"notes": ["The bands have a gap of 4.84 eV, against a gap of 4.83 eV without spin–orbit coupling.", "Within 0.3 eV of their top, the valence bands have maxima at the zone-boundary point k = (0.5, 0, 0.5) (3 valleys) and at a point near k = (0.33, 0.32, 0.01) (6 valleys, 0.24 eV lower). Here k is in the reciprocal axes of the conventional cell. Valleys with a barrier of under 15 meV between them count as one.", "The highest power factor is sought among the dopings of 10¹⁷ to 10²¹ per cm³ that give the coefficient the carriers' own sign, and leave the Fermi level within 0.5 eV of the gap. At 600 and 900 K it is still rising at one of those limits."]}, "run_times": {"this_property": ["r²SCAN+SOC single point with band energies, 2 runs (10 atoms, 100 k-points): 10 s (bands at 74 k-points) and 15 s (bands at 234 k-points) on 16 vCPUs (AMD EPYC).", "r²SCAN+SOC single point with band energies (10 atoms, 100 k-points, bands at 3 k-points): 8 s on 4 vCPUs (AMD EPYC).", "BoltzTraP2, band interpolation and Boltzmann transport (10 atoms, 9 bands, 271 irreducible k-points): 12 s on 4 vCPUs (AMD EPYC).", "BoltzTraP2, band interpolation and search for valleys (10 atoms, 9 bands, 271 irreducible k-points): 4 s on 4 vCPUs (AMD EPYC).", "Together these used 8.3 vCPU-minutes."]}}